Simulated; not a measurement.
{"material": "amorphous SiO₂/largely crystalline HfO₂ with an oxide layer of 50% Ba and 50% Nd", "family": "dipole layers between amorphous silica and largely crystalline hafnia", "design": {"dopant": "Ba", "codopant": "Nd", "share": 50}, "added_cations_1e14_per_cm2": {"Ba": 3.63, "Nd": 3.63}, "method": "Learned potentials made this structure. NEP89 quenched the two films, and PET-MAD relaxed them, and then, with every mass set to 25 u, melted the middle of the stack at 5000 K, held it at 3200 K for 4.5 ps, cooled it to 1400 K in 9 ps and then to 100 K, and relaxed it. r²SCAN in our DFT code at 500 eV (PAW, Γ point, dipole correction) then relaxed it for up to 12 steps, towards 0.12 eV/Å. Atoms tagged 0 stayed where the potentials put them, and those tagged 2 moved as one body. The undoped stacks' and crystalline oxides' values were calculated beforehand in our DFT code, with the same PAW files. A threshold shift is the vacuum step of a blank, which is the same stack with a layer of HfO₂, less this stack's. The learned potential is poor for open 4f shells, so it melted La in place of Nd, and only the DFT relaxation tells the two apart. There Nd is trivalent, with its 4f electrons held in the core, so their levels are left out of the gap.", "check_against_measurements": "This method missed its check: for six elements, differences between mean shifts were 0.32 V off, where 0.25 was allowed and predicting no change gives 0.44. That supports a large change's direction, and not its size. The other quantities are unchecked. No measured shift was compared for Ba. No measured shift was compared for Nd.", "limits": "There is no silicon channel, gate metal or fixed charge, and the layer was put at the interface by hand. The potentials have no explicit long-range electrostatics. PET-MAD's energies favour large dipoles more than r²SCAN's do, so it probably exaggerates differences between layers. The slab's free faces can set its gap. The melt's height is fixed by an assumed volume for each oxide, which the added thickness mostly repeats.", "note": "This is one small glass. Its step scatters from glass to glass by 0.6 to 1.2 V, depending on the layer, so only the mean of many is a prediction. A state's shares are as our DFT code divides it among the atoms, and another division would give other shares.", "caution": "Some of these results are doubtful; see the notes after them.", "zero_of_the_shifts": "The blank only adds HfO₂ to HfO₂, which should shift nothing, yet its vacuum step lies 0.26 ± 0.05 V from that of the stack with no layer, for an unknown cause. So the zero of these shifts is unsure by about that much, and those from the blank were mostly more negative than the measured ones.", "threshold_shift_of_all_cells_V": {"mean": -1.04, "standard_error": 0.076, "cells": 128, "mean_from_the_stack_with_no_layer": -0.775}, "r2SCAN": {"vacuum_step_hafnia_less_silica_eV": -0.981, "slab_gap_eV": 4.036, "highest_filled_state_shares": {"O": 0.92, "Si": 0.0, "Hf": 0.01, "Nd": 0.05, "Ba": 0.02}, "lowest_empty_state_shares": {"O": 0.46, "Si": 0.05, "Hf": 0.04, "Nd": 0.11, "Ba": 0.35}, "threshold_shift_V": -0.914, "largest_force_left_eV_per_angstrom": 0.476, "dopants": {"Ba": {"effective_coordination_number": 6.22, "oxygen_bond_angstrom": 2.759, "share_of_its_oxygens_on_Si": 0.65, "share_of_its_oxygens_on_Hf": 0.43}, "Nd": {"effective_coordination_number": 6.21, "oxygen_bond_angstrom": 2.399, "share_of_its_oxygens_on_Si": 0.48, "share_of_its_oxygens_on_Hf": 0.57}}, "Si_O_Si_bridges": 41, "oxygens_on_one_Si": 14, "O_O_bonds": 0}, "structure_from_the_learned_potentials": {"cell_angstrom": [10.5, 10.5, 30.0], "elements": "O O O O Si Si O Si Si Si Si O O Si O O O O Si O O O Si O O O Si Si O Si Si Si Si O O O O Si O O O Si O Si O O O O Si O O O O O O Si Si O Si O O O O O Si O O O O Si O O Hf O O O O O O O O O O O O O O Hf O Hf O Hf O O Hf O O O O O Hf Hf O Hf O O O O O Hf O Hf Hf Hf O Hf O Hf O Hf O O O O O O Hf Hf Hf O Hf O O O Hf Hf Hf O O O O Hf Hf O O O O O O O O Nd O Nd O O Ba Ba Nd Nd Ba Ba", "tags": "111001101011111101001001001001000101011101111011100000110100111010100101112111121122211222112212121121212222222112221212121211122212112121121112111111111111111111", "positions_angstrom": [[0.854, 2.689, 10.217], [8.96, 6.93, 12.674], [10.48, 9.132, 12.528], [1.158, 9.436, 7.532], [10.282, 9.322, 8.338], [7.604, 7.651, 12.087], [1.382, 1.849, 12.638], [3.871, 9.848, 6.846], [0.208, 2.005, 11.565], [7.702, 5.45, 6.797], [3.838, 0.187, 9.784], [4.185, 6.999, 11.236], [9.442, 2.744, 12.366], [6.19, 4.304, 16.973], [2.687, 10.421, 13.807], [7.224, 3.811, 13.082], [6.388, 6.367, 6.598], [10.455, 9.105, 9.914], [8.786, 3.986, 9.19], [4.925, 8.612, 6.676], [10.172, 4.765, 9.513], [4.45, 1.598, 9.167], [5.206, 7.167, 7.359], [1.119, 6.914, 12.685], [5.641, 7.363, 8.924], [8.546, 9.056, 5.758], [5.508, 0.722, 12.123], [4.771, 2.083, 7.654], [7.656, 3.997, 6.063], [1.15, 4.311, 9.998], [1.164, 9.407, 5.92], [3.706, 4.853, 8.254], [9.131, 0.048, 6.161], [4.818, 5.043, 9.521], [3.899, 6.18, 7.319], [7.923, 3.5, 10.45], [9.299, 10.493, 7.791], [7.824, 2.883, 11.939], [7.045, 2.901, 16.962], [6.792, 7.992, 13.472], [9.624, 7.906, 7.877], [9.669, 9.632, 11.207], [1.496, 4.745, 11.504], [5.621, 8.865, 14.281], [5.102, 10.25, 10.851], [0.422, 7.996, 5.512], [2.586, 10.463, 10.743], [6.725, 6.616, 11.171], [5.301, 6.487, 10.221], [3.931, 3.467, 7.422], [6.352, 2.299, 7.522], [4.395, 0.877, 6.611], [0.125, 0.099, 5.454], [2.744, 9.601, 5.661], [5.769, 9.07, 15.903], [2.836, 1.461, 13.327], [9.46, 7.758, 6.242], [8.154, 9.006, 11.333], [7.792, 2.586, 6.868], [8.871, 6.288, 6.022], [0.443, 4.772, 14.125], [6.908, 1.514, 11.875], [4.276, 8.001, 14.141], [8.246, 1.367, 5.879], [1.48, 5.315, 13.02], [8.867, 2.793, 8.08], [2.905, 5.25, 13.702], [2.251, 5.004, 8.953], [7.91, 5.144, 8.403], [10.299, 7.668, 13.272], [3.472, 9.816, 8.434], [9.833, 0.712, 11.115], [2.042, 2.3, 19.027], [5.766, 7.548, 18.455], [1.529, 9.505, 24.543], [10.423, 7.896, 14.819], [8.53, 7.45, 18.878], [5.746, 4.373, 18.592], [5.772, 2.616, 20.55], [6.771, 6.007, 24.546], [0.469, 5.893, 20.294], [2.953, 4.222, 18.899], [1.843, 7.755, 22.726], [9.587, 9.51, 24.493], [9.583, 6.014, 24.5], [8.482, 2.487, 20.911], [0.751, 7.9, 18.688], [5.624, 0.757, 24.114], [4.374, 4.264, 22.533], [8.216, 6.01, 23.024], [3.278, 9.495, 20.906], [4.715, 7.786, 20.469], [4.374, 0.757, 22.528], [7.099, 4.259, 22.73], [4.214, 7.964, 17.058], [7.098, 0.758, 22.73], [3.21, 5.987, 20.827], [4.33, 6.017, 24.491], [8.447, 6.031, 20.926], [8.393, 4.306, 18.994], [5.628, 4.259, 24.117], [4.785, 0.752, 20.413], [7.098, 7.759, 22.732], [4.42, 4.27, 20.398], [1.847, 0.757, 22.726], [9.626, 0.759, 22.54], [9.585, 2.508, 24.494], [6.772, 9.509, 24.546], [1.844, 4.261, 22.72], [2.962, 9.506, 23.01], [4.33, 9.51, 24.483], [9.858, 0.716, 20.371], [2.049, 9.508, 19.259], [0.381, 0.757, 24.121], [9.625, 4.261, 22.541], [5.623, 7.758, 24.118], [3.354, 0.727, 18.998], [0.382, 4.258, 24.121], [5.762, 5.989, 20.613], [0.379, 7.756, 24.124], [0.59, 9.453, 20.719], [1.528, 6.004, 24.544], [5.784, 9.474, 20.424], [1.528, 2.511, 24.537], [8.626, 1.051, 18.816], [5.953, 0.956, 18.641], [7.246, 2.493, 19.104], [2.964, 6.009, 23.012], [8.214, 9.509, 23.022], [4.331, 2.51, 24.482], [9.725, 4.293, 20.498], [6.772, 2.508, 24.541], [9.14, 9.24, 16.897], [3.242, 2.534, 20.863], [8.216, 2.508, 23.02], [9.885, 7.795, 20.42], [2.963, 2.51, 23.008], [3.16, 6.364, 16.928], [0.79, 0.568, 18.818], [9.626, 7.756, 22.54], [0.727, 5.347, 17.481], [1.982, 6.098, 18.859], [7.156, 5.985, 19.167], [4.373, 7.757, 22.53], [4.218, 1.684, 12.404], [4.984, 4.242, 15.934], [0.435, 2.706, 20.188], [3.317, 7.8, 18.999], [1.984, 2.334, 17.071], [7.233, 5.58, 16.849], [3.032, 2.415, 14.583], [2.864, 8.679, 12.227], [8.601, 9.511, 20.732], [7.415, 9.561, 18.343], [2.906, 9.437, 17.096], [5.666, 10.311, 13.493], [4.483, 1.196, 16.373], [0.76, 10.417, 15.987], [2.413, 4.321, 15.907], [9.687, 7.085, 16.841], [5.27, 5.451, 13.49], [8.828, 3.822, 14.974]]}, "structure_after_r2SCAN": {"cell_angstrom": [10.5, 10.5, 30.0], "elements": "O O O O Si Si O Si Si Si Si O O Si O O O O Si O O O Si O O O Si Si O Si Si Si Si O O O O Si O O O Si O Si O O O O Si O O O O O O Si Si O Si O O O O O Si O O O O Si O O Hf O O O O O O O O O O O O O O Hf O Hf O Hf O O Hf O O O O O Hf Hf O Hf O O O O O Hf O Hf Hf Hf O Hf O Hf O Hf O O O O O O Hf Hf Hf O Hf O O O Hf Hf Hf O O O O Hf Hf O O O O O O O O Nd O Nd O O Ba Ba Nd Nd Ba Ba", "tags": "111001101011111101001001001001000101011101111011100000110100111010100101112111121122211222112212121121212222222112221212121211122212112121121112111111111111111111", "positions_angstrom": [[0.898, 2.637, 10.013], [8.983, 6.978, 12.68], [10.406, 9.265, 12.497], [1.158, 9.436, 7.532], [10.282, 9.322, 8.338], [7.632, 7.618, 12.016], [1.524, 1.611, 12.318], [3.871, 9.848, 6.846], [0.296, 1.934, 11.368], [7.702, 5.45, 6.797], [4.032, 0.092, 9.774], [4.295, 7.096, 11.255], [9.679, 2.702, 12.302], [6.176, 4.365, 16.449], [2.974, 10.56, 13.745], [7.522, 3.754, 13.214], [6.388, 6.367, 6.598], [10.49, 9.064, 9.903], [8.786, 3.986, 9.19], [4.925, 8.612, 6.676], [10.176, 4.76, 9.517], [4.45, 1.598, 9.167], [5.206, 7.167, 7.359], [1.014, 6.957, 12.167], [5.641, 7.363, 8.924], [8.546, 9.056, 5.758], [5.733, 0.697, 11.912], [4.771, 2.083, 7.654], [7.656, 3.997, 6.063], [1.158, 4.269, 9.93], [1.164, 9.407, 5.92], [3.706, 4.853, 8.254], [9.131, 0.048, 6.161], [4.798, 5.058, 9.547], [3.899, 6.18, 7.319], [7.999, 3.526, 10.51], [9.299, 10.493, 7.791], [8.054, 2.88, 12.014], [6.97, 2.937, 16.423], [6.781, 7.904, 13.377], [9.624, 7.906, 7.877], [9.633, 9.666, 11.117], [1.619, 4.574, 11.44], [5.769, 8.901, 14.179], [5.481, 10.289, 10.578], [0.422, 7.996, 5.512], [2.941, 10.201, 10.872], [6.797, 6.548, 11.102], [5.34, 6.501, 10.215], [3.931, 3.467, 7.422], [6.352, 2.299, 7.522], [4.395, 0.877, 6.611], [0.125, 0.099, 5.454], [2.744, 9.601, 5.661], [5.945, 9.316, 15.732], [3.014, 1.506, 13.007], [9.46, 7.758, 6.242], [8.146, 8.979, 11.244], [7.792, 2.586, 6.868], [8.871, 6.288, 6.022], [0.506, 4.89, 13.928], [7.142, 1.504, 11.905], [4.384, 8.046, 14.305], [8.246, 1.367, 5.879], [1.484, 5.455, 12.79], [8.867, 2.793, 8.08], [2.883, 5.776, 13.497], [2.251, 5.004, 8.953], [7.91, 5.144, 8.403], [10.382, 7.721, 13.061], [3.472, 9.816, 8.434], [9.798, 0.734, 10.891], [1.892, 2.383, 18.365], [5.699, 7.574, 17.904], [1.458, 9.569, 23.932], [10.896, 7.854, 14.543], [8.454, 7.531, 18.296], [5.718, 4.42, 18.06], [5.686, 2.666, 19.997], [6.701, 6.071, 23.935], [0.389, 5.987, 19.757], [2.903, 4.242, 18.212], [1.773, 7.819, 22.115], [9.516, 9.574, 23.882], [9.513, 6.078, 23.89], [8.414, 2.542, 20.309], [0.667, 7.948, 18.072], [5.554, 0.821, 23.503], [4.303, 4.328, 21.922], [8.145, 6.074, 22.413], [3.207, 9.633, 20.291], [4.671, 7.847, 19.871], [4.303, 0.821, 21.917], [7.029, 4.323, 22.119], [4.124, 8.018, 16.492], [7.028, 0.822, 22.119], [3.111, 5.993, 20.204], [4.259, 6.081, 23.88], [8.364, 6.08, 20.32], [8.356, 4.342, 18.389], [5.557, 4.323, 23.507], [4.676, 0.816, 19.802], [7.027, 7.823, 22.121], [4.339, 4.305, 19.792], [1.776, 0.821, 22.115], [9.555, 0.823, 21.929], [9.515, 2.572, 23.884], [6.702, 9.573, 23.935], [1.774, 4.325, 22.109], [2.891, 9.57, 22.399], [4.26, 9.574, 23.872], [9.772, 0.769, 19.757], [1.99, 9.581, 18.643], [0.311, 0.821, 23.51], [9.554, 4.325, 21.93], [5.553, 7.822, 23.507], [3.261, 0.869, 18.333], [0.311, 4.322, 23.51], [5.68, 6.039, 20.05], [0.308, 7.82, 23.513], [0.52, 9.507, 20.111], [1.457, 6.068, 23.933], [5.702, 9.536, 19.82], [1.458, 2.575, 23.926], [8.559, 1.11, 18.189], [5.892, 0.998, 18.093], [7.17, 2.53, 18.57], [2.894, 6.072, 22.402], [8.143, 9.573, 22.411], [4.26, 2.573, 23.871], [9.671, 4.372, 19.892], [6.702, 2.572, 23.931], [9.006, 9.276, 16.214], [3.136, 2.605, 20.25], [8.145, 2.572, 22.409], [9.819, 7.872, 19.82], [2.892, 2.574, 22.397], [3.012, 6.446, 16.479], [0.701, 0.618, 18.22], [9.556, 7.82, 21.929], [0.579, 5.323, 17.008], [1.91, 6.165, 18.317], [7.09, 6.052, 18.614], [4.303, 7.821, 21.919], [4.434, 1.676, 12.112], [4.894, 4.349, 15.516], [0.356, 2.769, 19.584], [3.227, 7.872, 18.479], [1.495, 2.495, 16.426], [7.239, 5.622, 16.34], [3.178, 2.722, 14.035], [2.916, 8.527, 12.426], [8.521, 9.585, 20.112], [7.34, 9.607, 17.765], [2.824, 9.488, 16.577], [5.745, 10.236, 13.25], [4.507, 1.26, 15.873], [0.632, 10.501, 15.452], [2.399, 4.464, 15.5], [9.627, 7.146, 16.331], [5.244, 4.972, 13.056], [9.249, 3.65, 15.287]]}, "notes_on_the_results": {"known_limit": "Where our DFT code holds a lanthanide's 4f shell in the core, it uses pslibrary's PAW files with an added f projector. That projector was set by agreement with VASP, so a repeat in VASP isn't wholly independent. "}, "run_times": ["melt and quench of 2 cells with the learned potential PET-MAD, 64 runs (162 atoms): 2,136 to 4,537 s each on 4 vCPUs (AMD EPYC, Intel Xeon).", "r²SCAN relaxation in our DFT code, 128 runs (162 atoms): 134 to 1,223 s each on 16 vCPUs (AMD EPYC, Intel Xeon).", "HSE06 single point in our DFT code, 4 runs (162 atoms): 414 to 756 s each on 16 vCPUs (AMD EPYC, Intel Xeon)."]}